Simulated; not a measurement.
{"formula": "KLuS2", "space_group": "R-3m", "property": "electronic permittivity and Born charges", "method": {"name": "HSE06 perturbation theory, with the ions held, on the structure from r²SCAN", "program": "dft", "known_error": "In our tests of HSE06 on 19 crystals without moments, the electronic permittivity was typically 2% from the measured one, and at worst 35% too low."}, "notes": ["The indices and the reflectance, at normal incidence, hold well below the gap and above the vibrations, and the polarisability is by Clausius and Mossotti's relation. A single permittivity is a mean over directions, and the single index and the reflectance follow from the mean electronic permittivity. The principal indices are listed lowest first, and the birefringence is their spread.", "Tensors have x along a and y in the plane of a and b, and a Born tensor is that of the atom at its site's listed position, with a row for each direction of the field.", "The structure's stability wasn't tested in HSE06.", "The remaining notes are on the crystal's structure and ground state.", "The gap in r²SCAN is typically 20 to 30% too narrow, by our tests."], "values": {"electronic_permittivity": 4.36, "refractive_index": 2.09, "principal_refractive_indices": [1.933, 2.16, 2.16], "birefringence": 0.226, "reflectance_below_the_gap": 0.124, "electronic_polarisability_Å3_per_formula_unit": 12.5, "electronic_permittivity_tensor": [[4.66, 0, 0], [0, 4.66, 0], [0, 0, 3.74]], "born_charges_e": [{"site": "K", "mean": 1.26, "tensor": [[1.02, 0, 0], [0, 1.02, 0], [0, 0, 1.72]]}, {"site": "Lu", "mean": 3.3, "tensor": [[4.04, 0, 0], [0, 4.04, 0], [0, 0, 1.83]]}, {"site": "S", "mean": -2.28, "tensor": [[-2.53, 0, 0], [0, -2.53, 0], [0, 0, -1.77]]}]}, "structure": {"cell": {"a": 3.952, "c": 21.904}, "sites": [["K", "3a", 0, 0, 0], ["Lu", "3b", 0, 0, 0.5], ["S", "6c", 0, 0, 0.2331]], "relaxed_in": "r²SCAN", "starting_structure": "a measured one from the Crystallography Open Database"}, "ground_state": {"method": "r²SCAN", "program": "dft", "energy_above_hull_meV_per_atom": 0, "magnetic_order": "none"}, "run_times": {"this_property": ["HSE06 single point (4 atoms, 32 k-points): 6 s on 16 vCPUs (AMD EPYC).", "HSE06 DFPT permittivity and Born charges with their ground state (4 atoms, 32 k-points, 256-point k-mesh for the field's response in a reduced basis, 400-point k-mesh for the sum of the electric susceptibility, 3×3×3 k-mesh for the exact exchange in that response): 4.5 min on 16 vCPUs (AMD EPYC).", "Together these used 73 vCPU-minutes."]}}